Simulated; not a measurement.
{"series": "Ions by the loss of F from SnHₙF2, in the gas", "what_changes": "the number of H ligands, n", "about": "These values are gathered from the members' own records, and the series may have further members that aren't given here. A pair of members is compared in the methods that have both. The methods disagree on it if two put it in opposite orders, each by more than any stated margin, and it's otherwise too close to tell if one is within that margin. Signs are counted likewise. A percentage is null where the mean size is within the margin. Agreement between methods doesn't show that they're right.", "quantities": [{"quantity": "the threshold at 0 K of dissociative attachment, with the electron on what is lost, in eV", "methods_and_checks": ["A threshold is the least energy that an electron has to bring for the parts at rest, with no barrier or resonance calculated, and a negative one means that the step gives out energy. Single points in PySCF, in a triple-zeta basis with diffuse functions (quadruple zeta for CCSD(T)), on ωB97X-D3(BJ) structures, with a shared spin–orbit shift and, unless the value is vertical, zero-point energy. A member may never have been made. Each ion has the lowest form that any start reached. Other isomers weren't searched for, and may lie lower. Thresholds of attachment aren't checked against measurements."], "members": [{"member": "e⁻ + SnF2 → SnF + F⁻", "ωB97M-V": 1.88, "PBE0-D3(BJ)": 1.88, "r²SCAN-D4": 1.97, "B2GP-PLYP-D3(BJ)": 1.85, "CCSD(T)": 1.92}, {"member": "e⁻ + SnHF2 → SnHF + F⁻", "ωB97M-V": 0.15, "PBE0-D3(BJ)": 0.25, "r²SCAN-D4": 0.42, "B2GP-PLYP-D3(BJ)": 0.08, "CCSD(T)": 0.14}, {"member": "e⁻ + SnH2F2 → SnH2F + F⁻", "ωB97M-V": 1.7, "PBE0-D3(BJ)": 1.67, "r²SCAN-D4": 1.7, "B2GP-PLYP-D3(BJ)": 1.67, "CCSD(T)": 1.78}], "agreement": {"margin": 0.05, "all methods": {"on_each_member's_sign": {"agree": 3, "disagree": 0}, "on_each_pair's_order": {"agree": 3, "disagree": 0}}, "PBE0-D3(BJ) against ωB97M-V": {"on_each_member's_sign": {"agree": 3, "disagree": 0}, "on_each_pair's_order": {"agree": 3, "disagree": 0}, "mean_difference": 0.0233, "mean_absolute_difference_as_percent_of_the_mean_size": 3.5, "mean_absolute_difference_in_changes_between_members_as_percent_of_their_mean_size": 7.5}, "r²SCAN-D4 against ωB97M-V": {"on_each_member's_sign": {"agree": 3, "disagree": 0}, "on_each_pair's_order": {"agree": 3, "disagree": 0}, "mean_difference": 0.12, "mean_absolute_difference_as_percent_of_the_mean_size": 9.7, "mean_absolute_difference_in_changes_between_members_as_percent_of_their_mean_size": 15.6}, "B2GP-PLYP-D3(BJ) against ωB97M-V": {"on_each_member's_sign": {"agree": 3, "disagree": 0}, "on_each_pair's_order": {"agree": 3, "disagree": 0}, "mean_difference": -0.0433, "mean_absolute_difference_as_percent_of_the_mean_size": 3.5, "mean_absolute_difference_in_changes_between_members_as_percent_of_their_mean_size": 2.3}, "CCSD(T) against ωB97M-V": {"on_each_member's_sign": {"agree": 3, "disagree": 0}, "on_each_pair's_order": {"agree": 3, "disagree": 0}, "mean_difference": 0.0367, "mean_absolute_difference_as_percent_of_the_mean_size": 3.5, "mean_absolute_difference_in_changes_between_members_as_percent_of_their_mean_size": 5.2}}}, {"quantity": "the threshold at 0 K of dissociative ionisation, in eV", "methods_and_checks": ["A threshold is the least energy that an electron has to bring for the parts at rest, with no barrier or resonance calculated, and a negative one means that the step gives out energy. Single points in PySCF, in a triple-zeta basis with diffuse functions (quadruple zeta for CCSD(T)), on ωB97X-D3(BJ) structures, with a shared spin–orbit shift and, unless the value is vertical, zero-point energy. A member may never have been made. Each ion has the lowest form that any start reached. Other isomers weren't searched for, and may lie lower. The check that follows covers only the members that are marked as within it. On 16 measured thresholds of dissociative ionisation (of halomethanes, three hydrides and three carbonyls), ωB97M-V is off by a mean of 0.25 eV (2.1%), which passes the limit of 3% that was set beforehand, as do its trends."], "members": [{"member": "e⁻ + SnF2 → SnF⁺ + F + 2 e⁻", "ωB97M-V": 12.44, "PBE0-D3(BJ)": 12.38, "r²SCAN-D4": 12.6, "B2GP-PLYP-D3(BJ)": 12.42, "CCSD(T)": 12.5}, {"member": "e⁻ + SnHF2 → SnHF⁺ + F + 2 e⁻", "ωB97M-V": 12.85, "PBE0-D3(BJ)": 12.75, "r²SCAN-D4": 12.93, "B2GP-PLYP-D3(BJ)": 12.79, "CCSD(T)": 12.91}, {"member": "e⁻ + SnH2F2 → SnH2F⁺ + F + 2 e⁻", "ωB97M-V": 13.07, "PBE0-D3(BJ)": 12.98, "r²SCAN-D4": 13.16, "B2GP-PLYP-D3(BJ)": 13.07, "CCSD(T)": 13.17}], "agreement": {"margin": 0.05, "all methods": {"on_each_member's_sign": {"agree": 3, "disagree": 0}, "on_each_pair's_order": {"agree": 3, "disagree": 0}}, "PBE0-D3(BJ) against ωB97M-V": {"on_each_member's_sign": {"agree": 3, "disagree": 0}, "on_each_pair's_order": {"agree": 3, "disagree": 0}, "mean_difference": -0.0833, "mean_absolute_difference_as_percent_of_the_mean_size": 0.7, "mean_absolute_difference_in_changes_between_members_as_percent_of_their_mean_size": 6.3}, "r²SCAN-D4 against ωB97M-V": {"on_each_member's_sign": {"agree": 3, "disagree": 0}, "on_each_pair's_order": {"agree": 3, "disagree": 0}, "mean_difference": 0.11, "mean_absolute_difference_as_percent_of_the_mean_size": 0.9, "mean_absolute_difference_in_changes_between_members_as_percent_of_their_mean_size": 12.7}, "B2GP-PLYP-D3(BJ) against ωB97M-V": {"on_each_member's_sign": {"agree": 3, "disagree": 0}, "on_each_pair's_order": {"agree": 3, "disagree": 0}, "mean_difference": -0.0267, "mean_absolute_difference_as_percent_of_the_mean_size": 0.2, "mean_absolute_difference_in_changes_between_members_as_percent_of_their_mean_size": 9.5}, "CCSD(T) against ωB97M-V": {"on_each_member's_sign": {"agree": 3, "disagree": 0}, "on_each_pair's_order": {"agree": 3, "disagree": 0}, "mean_difference": 0.0733, "mean_absolute_difference_as_percent_of_the_mean_size": 0.6, "mean_absolute_difference_in_changes_between_members_as_percent_of_their_mean_size": 6.3}}}, {"quantity": "the threshold at 0 K of dissociative attachment, with the electron on what remains, in eV", "methods_and_checks": ["A threshold is the least energy that an electron has to bring for the parts at rest, with no barrier or resonance calculated, and a negative one means that the step gives out energy. Single points in PySCF, in a triple-zeta basis with diffuse functions (quadruple zeta for CCSD(T)), on ωB97X-D3(BJ) structures, with a shared spin–orbit shift and, unless the value is vertical, zero-point energy. A member may never have been made. Each ion has the lowest form that any start reached. Other isomers weren't searched for, and may lie lower. Thresholds of attachment aren't checked against measurements."], "members": [{"member": "e⁻ + SnF2 → SnF⁻ + F", "ωB97M-V": 4.16, "PBE0-D3(BJ)": 3.94, "r²SCAN-D4": 4.03, "B2GP-PLYP-D3(BJ)": 4.16, "CCSD(T)": 4.15}, {"member": "e⁻ + SnHF2 → SnHF⁻ + F", "ωB97M-V": 2.35, "PBE0-D3(BJ)": 2.27, "r²SCAN-D4": 2.43, "B2GP-PLYP-D3(BJ)": 2.33, "CCSD(T)": 2.34}, {"member": "e⁻ + SnH2F2 → SnH2F⁻ + F", "ωB97M-V": 2.68, "PBE0-D3(BJ)": 2.6, "r²SCAN-D4": 2.71, "B2GP-PLYP-D3(BJ)": 2.69, "CCSD(T)": 2.75}], "agreement": {"margin": 0.05, "all methods": {"on_each_member's_sign": {"agree": 3, "disagree": 0}, "on_each_pair's_order": {"agree": 3, "disagree": 0}}, "PBE0-D3(BJ) against ωB97M-V": {"on_each_member's_sign": {"agree": 3, "disagree": 0}, "on_each_pair's_order": {"agree": 3, "disagree": 0}, "mean_difference": -0.127, "mean_absolute_difference_as_percent_of_the_mean_size": 4.1, "mean_absolute_difference_in_changes_between_members_as_percent_of_their_mean_size": 7.7}, "r²SCAN-D4 against ωB97M-V": {"on_each_member's_sign": {"agree": 3, "disagree": 0}, "on_each_pair's_order": {"agree": 3, "disagree": 0}, "mean_difference": -0.00667, "mean_absolute_difference_as_percent_of_the_mean_size": 2.6, "mean_absolute_difference_in_changes_between_members_as_percent_of_their_mean_size": 11.6}, "B2GP-PLYP-D3(BJ) against ωB97M-V": {"on_each_member's_sign": {"agree": 3, "disagree": 0}, "on_each_pair's_order": {"agree": 3, "disagree": 0}, "mean_difference": -0.00333, "mean_absolute_difference_as_percent_of_the_mean_size": 0.3, "mean_absolute_difference_in_changes_between_members_as_percent_of_their_mean_size": 1.7}, "CCSD(T) against ωB97M-V": {"on_each_member's_sign": {"agree": 3, "disagree": 0}, "on_each_pair's_order": {"agree": 3, "disagree": 0}, "mean_difference": 0.0167, "mean_absolute_difference_as_percent_of_the_mean_size": 1.0, "mean_absolute_difference_in_changes_between_members_as_percent_of_their_mean_size": 4.4}}}]}